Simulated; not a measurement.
{"material": "amorphous La₂O₃", "defect": "Yb in place of La", "method": "These results are calculated by density functional theory, in the hybrid HSE06 unless a key names another functional. The film is modelled by 6 periodic cells, with no surface, which were chosen from 9 for a low energy and a wide gap. First the learned potential PET-MAD-S 1.6 quenched them from the melt at about 400 K/ps, with springs to keep hot anions from pairing. r²SCAN then aged each by keeping whichever of over 100 local disturbances lowered it, and r²SCAN+rVV10 relaxed it to zero stress. Plain r²SCAN then relaxed its atoms once more. Each site is a random La atom of a cell. The film only relaxes about the defect, and isn't melted or annealed with it, so an impurity that was there during growth may be bonded otherwise. Our plane-wave PAW DFT code relaxed each charge at fixed volume and spin, first in r²SCAN (500 eV) from distorted starts and from the neighbouring charges' structures, and then in HSE06 (450 eV) from the best of those, at Γ. Spin–orbit coupling and zero-point motion are left out. Charged cells have Kumagai and Oba's correction, and vertical levels that of Gake et al., both in our own code, with the film's dielectric constants from perturbation theory in r²SCAN, at Γ in one to three of its cells.", "known_error": "In our tests, mostly on vacancies, H and main-group guests in oxides and nitrides, a site's thermodynamic level in HSE06 moved by 0.05 eV in VASP at the same structures (root mean square), by 0.2 in a cell four times as large, and by 0.2 with 60% more starts, which moved a mean of six sites by 0.1. Most hardly moved, and a few by 1 eV or more. Those starts moved HSE06's vertical levels by 0.4 eV, and formation energies in both HSE06 and r²SCAN by 0.2, apart from two sites in Si₃N₄. Where we compared them, HSE06's gaps of such cells lay from about 1.5 eV under measured ones (SiO₂ and AlN) to about 1 over (Nb₂O₅), so whether a level near an edge is in a real film's gap isn't settled.", "check_against_measurements": "In HSE06, eleven vertical levels in amorphous oxides were 0.9 eV from measured absorption, photoemission and detrapping energies (root mean square), which misses our bar of 0.6, though an absorption also has the attraction that these leave out. The error in a change was 1.2 eV, against 2.1 for predicting none. HSE06's thermodynamic levels in two silicate glasses failed against redox potentials in melts: under 80% of pairs were in order, and changes were worse than predicting none. A melt compensates each charge and these cells don't, and the errors follow the defect's charge, by about 1 eV for each unit.", "warnings": ["Where a relaxed state has an unpaired hole on the film's anions, its spin was only tried parallel to the 4f shell's."], "definitions": "A level is the Fermi level at which two relaxed charges are equal in energy, whatever barrier lies between them. A vertical level keeps the atoms of its first charge, and has no attraction between electron and hole. Each method's edges are its own highest filled and lowest empty levels of the same cell with nothing added. They can be tail states, and they and the film's own traps can lie on the miscoordinated atoms that a fast quench leaves. U is the level at which a charge gains an electron less that at which it loses one. It is given only at sites where every carrier is on or beside the defect, and the spin on the Yb changes in both steps with no bond between anions made or broken, so its mean needn't be the difference of the mean levels. A carrier counts as spread if under about half of it lies in a sphere of 15 atoms' volume. So small a cell can't hold a shallow, hydrogen-like state. A state with no unpaired electron is spin-restricted. Each method has its own state of each charge, which is the lowest that it found, except that one with a spread carrier has to be 0.7 eV lower to count, and one with a carrier trapped elsewhere 0.5 eV. Charges that weren't tried can be lower, as the film itself can trap further carriers. A bond is any contact within 0.45 Å of the covalent radii's sum that no third atom bridges at over 80°. Formation energies have the Fermi level at the method's own valence edge, and exchange atoms with fcc Yb and double hcp La. They leave out what the glass itself gained, where undoing the defect shows a gain. If the Yb held all the change, its formal valence would be the charge plus 3. An atom's spin or share is that in its Voronoi cell.", "charges_tried": ["+1", "0", "−1"], "site": "6 of 6", "place_angstrom": [2.46, 9.59, 0.31], "bonds_of_the_La_that_was_there_in_r2scan": "O at 2.39, O at 2.43, O at 2.45, O at 2.47, O at 2.54, O at 2.63, O at 2.96 Å", "the_host_cells_atoms_by_number_of_bonds_in_r2scan": {"La": {"5": 3, "6": 23, "7": 14, "8": 2}, "O": {"3": 3, "4": 44, "5": 16}}, "structure_before_relaxing_made_from_the_r2scan_host": {"lattice_angstrom": [[11.763, 0.133, 0.508], [0.148, 12.619, -0.641], [0.507, -0.644, 12.442]], "positions_angstrom": {"La1": [4.9, 6.65, 0.11], "La2": [3.25, 6.05, 3.95], "La3": [11.26, 0.66, 9.32], "La4": [10.27, 8.8, 2.62], "La5": [2.39, 3.33, 6.77], "La6": [8.41, 4.09, 10.87], "La7": [2.24, -0.14, 11.68], "La8": [8.56, 5.63, 2.0], "La9": [11.44, 1.19, 5.77], "La10": [11.15, 10.33, 11.17], "La11": [7.39, 9.09, 0.15], "La12": [10.57, 4.49, 8.13], "La13": [5.77, 4.69, 7.75], "La14": [5.37, 11.52, 13.13], "La15": [9.02, 0.75, 11.76], "La16": [5.88, 3.0, 1.33], "La17": [10.83, 2.67, 1.48], "La18": [8.22, 11.24, 5.18], "La19": [4.63, 0.29, 8.05], "La20": [3.09, 0.0, 4.68], "La21": [10.42, 10.08, 7.62], "La22": [5.29, 2.91, 4.64], "La23": [7.67, 7.21, 9.2], "La24": [2.41, 2.78, 2.23], "La25": [1.73, 9.49, 4.25], "La26": [8.2, 12.56, 1.99], "La27": [4.46, 2.84, 10.71], "La28": [0.79, 7.15, 7.1], "La29": [11.17, 6.83, 11.3], "La30": [8.42, 7.64, 5.76], "La31": [1.03, 3.37, 10.28], "La32": [7.15, 10.84, 9.11], "La33": [8.69, 2.94, 4.54], "La34": [11.38, 5.59, 4.7], "La35": [5.13, 8.79, 6.54], "La36": [3.19, 6.36, 9.71], "La37": [1.31, 6.09, 0.81], "La38": [11.7, 11.97, 2.15], "La39": [7.97, 1.79, 7.76], "La40": [2.54, 10.24, 7.99], "La41": [5.28, 9.07, 2.79], "O42": [1.47, 4.91, 2.9], "O43": [10.33, 1.34, 3.71], "O44": [7.55, 0.8, 4.77], "O45": [3.27, 7.17, 1.8], "O46": [4.41, 1.22, 3.04], "O47": [1.11, 7.24, 4.57], "O48": [9.79, 9.48, 5.41], "O49": [9.73, 9.42, 0.28], "O50": [0.74, 4.85, 6.16], "O51": [6.69, 0.79, 0.65], "O52": [1.86, 7.25, 11.5], "O53": [3.02, 7.94, 7.86], "O54": [6.02, 2.31, 9.01], "O55": [9.95, 2.95, 6.5], "O56": [3.56, 10.74, 2.41], "O57": [0.97, 1.09, 1.41], "O58": [6.95, 3.37, 6.25], "O59": [11.13, 8.57, 9.47], "O60": [6.77, 7.31, 1.73], "O61": [8.06, 9.31, 7.71], "O62": [3.36, 11.28, 6.01], "O63": [6.32, 3.8, 12.03], "O64": [1.75, 2.03, 4.67], "O65": [10.68, 6.77, 1.2], "O66": [4.11, 1.57, 6.24], "O67": [8.5, 3.43, 0.53], "O68": [10.13, 4.22, 3.13], "O69": [8.18, 4.81, 8.68], "O70": [12.67, 11.51, 9.62], "O71": [6.72, 9.39, 4.86], "O72": [3.74, 2.07, 0.28], "O73": [3.93, 10.87, 11.56], "O74": [0.88, 9.51, 6.49], "O75": [3.46, 4.86, 11.63], "O76": [0.66, 9.4, 2.09], "O77": [10.22, 12.44, 6.68], "O78": [3.91, 8.33, 4.59], "O79": [7.13, 3.88, 3.13], "O80": [4.99, 10.53, 8.24], "O81": [4.28, 4.15, 2.76], "O82": [9.38, 6.87, 3.82], "O83": [7.45, 9.13, 10.51], "O84": [1.0, 11.84, 3.81], "O85": [10.2, 6.61, 6.96], "O86": [9.74, 0.25, 0.97], "O87": [6.65, 10.83, 1.75], "O88": [8.63, 6.46, 11.32], "O89": [9.62, 11.54, 9.63], "O90": [4.85, 8.98, 0.29], "O91": [0.86, 3.81, 0.19], "O92": [3.5, 4.12, 8.79], "O93": [6.42, 6.92, 7.04], "O94": [0.72, 11.12, -0.45], "O95": [9.54, 11.03, 2.99], "O96": [9.22, 2.01, 9.71], "O97": [11.63, 1.48, 11.48], "O98": [3.16, 1.04, 9.76], "O99": [0.98, 5.73, 9.03], "O100": [10.74, 4.51, 10.67], "O101": [6.94, -0.33, 7.74], "O102": [5.66, 6.17, 9.94], "O103": [4.16, 4.63, 5.79], "O104": [12.28, 2.61, 8.56], "Yb105": [2.46, 9.59, 0.31]}}, "gap_in_hse06_ev": 4.62, "gap_in_r2scan_ev": 3.64, "levels": [{"charges": "+1/0", "above_valence_edge_in_hse06_ev": 1.03, "below_conduction_edge_in_hse06_ev": 3.59, "above_valence_edge_in_r2scan_ev": 0.38, "notes_on_hse06": ["Here the spin changes on the atoms beside the Yb, and hardly on the Yb itself."]}, {"charges": "0/−1", "above_valence_edge_in_hse06_ev": 4.08, "below_conduction_edge_in_hse06_ev": 0.55, "above_valence_edge_in_r2scan_ev": 2.78}], "vertical_levels": [{"from_charge": "+1", "to_charge": "0", "above_valence_edge_in_hse06_ev": 2.72, "below_conduction_edge_in_hse06_ev": 1.9}, {"from_charge": "0", "to_charge": "+1", "above_valence_edge_in_hse06_ev": -0.24, "below_conduction_edge_in_hse06_ev": 4.87, "notes_on_hse06": ["Here it lies within the valence band."]}, {"from_charge": "0", "to_charge": "−1", "above_valence_edge_in_hse06_ev": 5.34, "below_conduction_edge_in_hse06_ev": -0.71, "notes_on_hse06": ["Here it lies within the conduction band."]}, {"from_charge": "−1", "to_charge": "0", "above_valence_edge_in_hse06_ev": 2.62, "below_conduction_edge_in_hse06_ev": 2.0}], "states_in_hse06": [{"charge": "+1", "unpaired_electrons": 2, "carriers": "on or beside the defect", "lowest_of_the_charges_tried_at_fermi_levels": "below 1.03 eV", "formation_energy_in_r2scan_ev": 0.77, "correction_included_in_hse06_ev": 0.03, "bonds_of_the_added_Yb": "O at 2.18, O at 2.20, O at 2.26, O at 2.29, O at 2.29, O at 2.73 Å", "atoms_with_most_spin": [{"atom": "Yb105", "spin": 0.98}, {"atom": "O90", "spin": 0.69, "from_the_added_atom_angstrom": 2.3, "bonds": "Yb at 2.29, La at 2.41, La at 2.57, La at 3.10 Å"}, {"atom": "O45", "spin": 0.31, "from_the_added_atom_angstrom": 3.1, "bonds": "La at 2.42, La at 2.50, La at 2.60, La at 2.68 Å"}], "other_minima": [{"uncorrected_energy_over_this_in_hse06_ev": 0.17, "unpaired_electrons": 2}], "unpaired_electrons_tried_in_either_method": [2], "starts": {"HSE06": 4, "r²SCAN": 9}, "failed_starts_in_either_method": {"It passed its time limit.": 1}, "largest_force_ev_per_angstrom": 0.034, "relaxed_positions_of_atoms_that_moved_over_0.15_angstrom": {"La1": [4.96, 6.53, 0.0], "O44": [7.51, 0.72, 4.65], "O45": [3.49, 7.25, 1.79], "O52": [1.97, 7.4, 11.57], "O73": [3.83, 10.75, 11.7], "O83": [7.24, 9.03, 10.55], "O87": [6.55, 10.73, 1.58], "O90": [4.38, 8.85, 0.35], "O91": [0.78, 3.94, 0.18], "O98": [3.26, 0.93, 9.79], "Yb105": [2.25, 9.7, 0.3]}}, {"charge": "0", "unpaired_electrons": 1, "carriers": "on or beside the defect", "lowest_of_the_charges_tried_at_fermi_levels": "above 1.03 eV and below 4.08 eV", "formation_energy_in_r2scan_ev": 1.15, "bonds_of_the_added_Yb": "O at 2.14, O at 2.25, O at 2.29, O at 2.34, O at 2.43, O at 2.48 Å", "atoms_with_most_spin": [{"atom": "Yb105", "spin": 0.99}], "unpaired_electrons_tried_in_either_method": [1], "starts": {"HSE06": 1, "r²SCAN": 11}, "largest_force_ev_per_angstrom": 0.019, "relaxed_positions_of_atoms_that_moved_over_0.15_angstrom": {"La4": [10.36, 8.8, 2.48], "O45": [3.42, 7.03, 1.9], "O52": [2.35, 7.41, 11.66], "O76": [0.78, 9.36, 2.0], "O98": [3.29, 0.95, 9.8], "O99": [1.0, 5.85, 9.17], "Yb105": [2.51, 9.74, 0.34]}}, {"charge": "−1", "unpaired_electrons": 0, "carriers": "on or beside the defect", "lowest_of_the_charges_tried_at_fermi_levels": "above 4.08 eV", "formation_energy_in_r2scan_ev": 3.94, "correction_included_in_hse06_ev": 0.09, "bonds_of_the_added_Yb": "O at 2.36, O at 2.38, O at 2.45, O at 2.53, O at 2.56, O at 2.83 Å", "unpaired_electrons_tried_in_either_method": [0], "starts": {"HSE06": 1, "r²SCAN": 10}, "largest_force_ev_per_angstrom": 0.041, "relaxed_positions_of_atoms_that_moved_over_0.15_angstrom": {"La14": [5.37, 11.38, 13.23], "O45": [3.38, 7.04, 1.86], "O72": [3.69, 2.22, 0.29]}}]}